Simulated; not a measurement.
{"formula": "NaP4N7", "space_group": "C2/c", "property": "shifts of the vibrations at Γ with pressure", "method": {"name": "harmonic modes at Γ, from force constants by perturbation theory in r²SCAN, in cells with 2% less and more volume, with the shape and atoms relaxed", "program": "The DFT code, with our own scripts for the modes and their slopes", "known_error": "In our tests on 14 insulators without moments, half of 62 measured slopes, all under 10 cm⁻¹ per GPa, were met within 0.4, and nine in ten within 1.1."}, "notes": ["A Grüneisen parameter is −d ln ν/d ln V, and a slope is that times the frequency over the bulk modulus, both at zero pressure and 0 K.", "In our tests, two codes' Grüneisen parameters differed by up to 0.15 for lines above 170 cm⁻¹, and mostly by up to 0.4 for those from 90 to 150, and none under 90 was compared. For a line near 90 cm⁻¹ that pressure softens fast, they were −5.9 and −4.4.", "Polar modes are taken at their transverse frequencies.", "The cell's angles change too, so the axes' changes needn't add up to the volume's.", "The remaining notes are on the crystal's structure and ground state.", "The gap in r²SCAN is typically 20 to 30% too narrow, by our tests."], "values": {"highest_mode_slope_cm-1_per_GPa": 1.0, "highest_mode_gruneisen_parameter": 0.08, "least_gruneisen_parameter_of_modes_from_50_cm-1": 0.07, "modes": [{"frequency_cm-1": 137, "symmetry": "Ag", "allowed_in": "Raman", "gruneisen_parameter": 3.2, "slope_cm-1_per_GPa": 3.9, "kinetic_energy_and_motion": "Na 58%, N 22%, P 21%"}, {"frequency_cm-1": 147, "symmetry": "Bg", "allowed_in": "Raman", "gruneisen_parameter": 2.1, "slope_cm-1_per_GPa": 2.7, "kinetic_energy_and_motion": "Na 62%, N 26%"}, {"frequency_cm-1": 163, "symmetry": "Au", "allowed_in": "infrared", "gruneisen_parameter": 6.0, "slope_cm-1_per_GPa": 8.5, "kinetic_energy_and_motion": "Na 83%"}, {"frequency_cm-1": 168, "symmetry": "Bg", "allowed_in": "Raman", "gruneisen_parameter": 2.3, "slope_cm-1_per_GPa": 3.4, "kinetic_energy_and_motion": "Na 90%"}, {"frequency_cm-1": 169, "symmetry": "Bu", "allowed_in": "infrared", "gruneisen_parameter": 5.6, "slope_cm-1_per_GPa": 8.3, "kinetic_energy_and_motion": "Na 87%"}, {"frequency_cm-1": 177, "symmetry": "Bu", "allowed_in": "infrared", "gruneisen_parameter": 1.8, "slope_cm-1_per_GPa": 2.8, "kinetic_energy_and_motion": "Na 82%"}, {"frequency_cm-1": 179, "symmetry": "Ag", "allowed_in": "Raman", "gruneisen_parameter": 1.46, "slope_cm-1_per_GPa": 2.3, "kinetic_energy_and_motion": "N 35%, Na 34%, P 31%"}, {"frequency_cm-1": 183, "symmetry": "Bg", "allowed_in": "Raman", "gruneisen_parameter": 2.8, "slope_cm-1_per_GPa": 4.5, "kinetic_energy_and_motion": "Na 43%, N 36%, P 21%"}, {"frequency_cm-1": 197, "symmetry": "Au", "allowed_in": "infrared", "gruneisen_parameter": 1.45, "slope_cm-1_per_GPa": 2.5, "kinetic_energy_and_motion": "N 77%, P 16%"}, {"frequency_cm-1": 198, "symmetry": "Ag", "allowed_in": "Raman", "gruneisen_parameter": 1.52, "slope_cm-1_per_GPa": 2.6, "kinetic_energy_and_motion": "N 64%, P 34%"}, {"frequency_cm-1": 244, "symmetry": "Bu", "allowed_in": "infrared", "gruneisen_parameter": 0.13, "slope_cm-1_per_GPa": 0.3, "kinetic_energy_and_motion": "N 66%, P 29%"}, {"frequency_cm-1": 253, "symmetry": "Ag", "allowed_in": "Raman", "gruneisen_parameter": 0.48, "slope_cm-1_per_GPa": 1.1, "kinetic_energy_and_motion": "P 53%, N 46%"}, {"frequency_cm-1": 262, "symmetry": "Ag", "allowed_in": "Raman", "gruneisen_parameter": 1.47, "slope_cm-1_per_GPa": 3.4, "kinetic_energy_and_motion": "N 64%, P 35%"}, {"frequency_cm-1": 268, "symmetry": "Bg", "allowed_in": "Raman", "gruneisen_parameter": 0.61, "slope_cm-1_per_GPa": 1.4, "kinetic_energy_and_motion": "P 56%, N 41%"}, {"frequency_cm-1": 273, "symmetry": "Bu", "allowed_in": "infrared", "gruneisen_parameter": 0.61, "slope_cm-1_per_GPa": 1.5, "kinetic_energy_and_motion": "N 88%"}, {"frequency_cm-1": 337, "symmetry": "Bu", "allowed_in": "infrared", "gruneisen_parameter": 0.93, "slope_cm-1_per_GPa": 2.8, "kinetic_energy_and_motion": "N 82%, P 16%"}, {"frequency_cm-1": 341, "symmetry": "Ag", "allowed_in": "Raman", "gruneisen_parameter": 0.6, "slope_cm-1_per_GPa": 1.8, "kinetic_energy_and_motion": "N 55%, P 43%"}, {"frequency_cm-1": 348, "symmetry": "Bg", "allowed_in": "Raman", "gruneisen_parameter": 0.42, "slope_cm-1_per_GPa": 1.3, "kinetic_energy_and_motion": "N 70%, P 30%"}, {"frequency_cm-1": 357, "symmetry": "Bg", "allowed_in": "Raman", "gruneisen_parameter": 0.07, "slope_cm-1_per_GPa": 0.2, "kinetic_energy_and_motion": "N 53%, P 47%"}, {"frequency_cm-1": 358, "symmetry": "Au", "allowed_in": "infrared", "gruneisen_parameter": 0.29, "slope_cm-1_per_GPa": 0.9, "kinetic_energy_and_motion": "N 81%, P 19%"}, {"frequency_cm-1": 377, "symmetry": "Ag", "allowed_in": "Raman", "gruneisen_parameter": 0.85, "slope_cm-1_per_GPa": 2.8, "kinetic_energy_and_motion": "N 64%, P 35%"}, {"frequency_cm-1": 390, "symmetry": "Bu", "allowed_in": "infrared", "gruneisen_parameter": 0.44, "slope_cm-1_per_GPa": 1.5, "kinetic_energy_and_motion": "N 61%, P 38%"}, {"frequency_cm-1": 392, "symmetry": "Bu", "allowed_in": "infrared", "gruneisen_parameter": 0.45, "slope_cm-1_per_GPa": 1.6, "kinetic_energy_and_motion": "P 50%, N 49%"}, {"frequency_cm-1": 393, "symmetry": "Au", "allowed_in": "infrared", "gruneisen_parameter": 0.61, "slope_cm-1_per_GPa": 2.1, "kinetic_energy_and_motion": "N 67%, P 33%"}, {"frequency_cm-1": 424, "symmetry": "Bg", "allowed_in": "Raman", "gruneisen_parameter": 0.19, "slope_cm-1_per_GPa": 0.7, "kinetic_energy_and_motion": "P 56%, N 44%"}, {"frequency_cm-1": 424, "symmetry": "Au", "allowed_in": "infrared", "gruneisen_parameter": 0.36, "slope_cm-1_per_GPa": 1.3, "kinetic_energy_and_motion": "P 59%, N 41%"}, {"frequency_cm-1": 450, "symmetry": "Au", "allowed_in": "infrared", "gruneisen_parameter": 0.5, "slope_cm-1_per_GPa": 2.0, "kinetic_energy_and_motion": "N 84%, P 16%"}, {"frequency_cm-1": 454, "symmetry": "Bg", "allowed_in": "Raman", "gruneisen_parameter": 0.62, "slope_cm-1_per_GPa": 2.5, "kinetic_energy_and_motion": "N 61%, P 39%"}, {"frequency_cm-1": 469, "symmetry": "Ag", "allowed_in": "Raman", "gruneisen_parameter": 0.52, "slope_cm-1_per_GPa": 2.1, "kinetic_energy_and_motion": "N 80%, P 20%"}, {"frequency_cm-1": 477, "symmetry": "Bg", "allowed_in": "Raman", "gruneisen_parameter": 0.68, "slope_cm-1_per_GPa": 2.9, "kinetic_energy_and_motion": "N 74%, P 26%"}, {"frequency_cm-1": 478, "symmetry": "Bu", "allowed_in": "infrared", "gruneisen_parameter": 0.39, "slope_cm-1_per_GPa": 1.6, "kinetic_energy_and_motion": "N 68%, P 32%"}, {"frequency_cm-1": 488, "symmetry": "Au", "allowed_in": "infrared", "gruneisen_parameter": 0.79, "slope_cm-1_per_GPa": 3.4, "kinetic_energy_and_motion": "N 82%, P 18%"}, {"frequency_cm-1": 501, "symmetry": "Ag", "allowed_in": "Raman", "gruneisen_parameter": 0.78, "slope_cm-1_per_GPa": 3.4, "kinetic_energy_and_motion": "N 74%, P 25%"}, {"frequency_cm-1": 515, "symmetry": "Bu", "allowed_in": "infrared", "gruneisen_parameter": 0.57, "slope_cm-1_per_GPa": 2.6, "kinetic_energy_and_motion": "N 57%, P 43%"}, {"frequency_cm-1": 520, "symmetry": "Bg", "allowed_in": "Raman", "gruneisen_parameter": 0.7, "slope_cm-1_per_GPa": 3.2, "kinetic_energy_and_motion": "N 64%, P 35%"}, {"frequency_cm-1": 531, "symmetry": "Bu", "allowed_in": "infrared", "gruneisen_parameter": 0.68, "slope_cm-1_per_GPa": 3.2, "kinetic_energy_and_motion": "P 57%, N 42%"}, {"frequency_cm-1": 542, "symmetry": "Bg", "allowed_in": "Raman", "gruneisen_parameter": 1.4, "slope_cm-1_per_GPa": 6.7, "kinetic_energy_and_motion": "N 81%, P 19%"}, {"frequency_cm-1": 549, "symmetry": "Ag", "allowed_in": "Raman", "gruneisen_parameter": 0.58, "slope_cm-1_per_GPa": 2.8, "kinetic_energy_and_motion": "N 64%, P 36%"}, {"frequency_cm-1": 575, "symmetry": "Au", "allowed_in": "infrared", "gruneisen_parameter": 0.44, "slope_cm-1_per_GPa": 2.2, "kinetic_energy_and_motion": "N 60%, P 40%"}, {"frequency_cm-1": 681, "symmetry": "Au", "allowed_in": "infrared", "gruneisen_parameter": 0.58, "slope_cm-1_per_GPa": 3.5, "kinetic_energy_and_motion": "P 65%, N 35%"}, {"frequency_cm-1": 688, "symmetry": "Bg", "allowed_in": "Raman", "gruneisen_parameter": 0.59, "slope_cm-1_per_GPa": 3.6, "kinetic_energy_and_motion": "P 66%, N 34%"}, {"frequency_cm-1": 694, "symmetry": "Au", "allowed_in": "infrared", "gruneisen_parameter": 0.6, "slope_cm-1_per_GPa": 3.6, "kinetic_energy_and_motion": "P 88%"}, {"frequency_cm-1": 701, "symmetry": "Bu", "allowed_in": "infrared", "gruneisen_parameter": 0.38, "slope_cm-1_per_GPa": 2.4, "kinetic_energy_and_motion": "P 51%, N 49%"}, {"frequency_cm-1": 715, "symmetry": "Ag", "allowed_in": "Raman", "gruneisen_parameter": 0.87, "slope_cm-1_per_GPa": 5.5, "kinetic_energy_and_motion": "N 54%, P 46%; stretches P–N"}, {"frequency_cm-1": 763, "symmetry": "Ag", "allowed_in": "Raman", "gruneisen_parameter": 0.52, "slope_cm-1_per_GPa": 3.5, "kinetic_energy_and_motion": "P 51%, N 49%"}, {"frequency_cm-1": 775, "symmetry": "Bg", "allowed_in": "Raman", "gruneisen_parameter": 0.93, "slope_cm-1_per_GPa": 6.4, "kinetic_energy_and_motion": "N 58%, P 42%; stretches P–N"}, {"frequency_cm-1": 812, "symmetry": "Bu", "allowed_in": "infrared", "gruneisen_parameter": 0.63, "slope_cm-1_per_GPa": 4.5, "kinetic_energy_and_motion": "P 68%, N 32%; stretches P–N"}, {"frequency_cm-1": 822, "symmetry": "Au", "allowed_in": "infrared", "gruneisen_parameter": 0.98, "slope_cm-1_per_GPa": 7.1, "kinetic_energy_and_motion": "N 70%, P 30%; stretches P–N"}, {"frequency_cm-1": 823, "symmetry": "Ag", "allowed_in": "Raman", "gruneisen_parameter": 0.89, "slope_cm-1_per_GPa": 6.5, "kinetic_energy_and_motion": "P 57%, N 43%; stretches P–N"}, {"frequency_cm-1": 848, "symmetry": "Bu", "allowed_in": "infrared", "gruneisen_parameter": 0.79, "slope_cm-1_per_GPa": 5.9, "kinetic_energy_and_motion": "N 84%, P 16%; stretches P–N"}, {"frequency_cm-1": 851, "symmetry": "Au", "allowed_in": "infrared", "gruneisen_parameter": 0.87, "slope_cm-1_per_GPa": 6.5, "kinetic_energy_and_motion": "N 56%, P 44%; stretches P–N"}, {"frequency_cm-1": 860, "symmetry": "Bg", "allowed_in": "Raman", "gruneisen_parameter": 0.85, "slope_cm-1_per_GPa": 6.4, "kinetic_energy_and_motion": "N 83%, P 17%; stretches P–N"}, {"frequency_cm-1": 863, "symmetry": "Ag", "allowed_in": "Raman", "gruneisen_parameter": 0.56, "slope_cm-1_per_GPa": 4.3, "kinetic_energy_and_motion": "N 67%, P 33%; stretches P–N"}, {"frequency_cm-1": 865, "symmetry": "Au", "allowed_in": "infrared", "gruneisen_parameter": 0.67, "slope_cm-1_per_GPa": 5.1, "kinetic_energy_and_motion": "P 69%, N 31%; stretches P–N"}, {"frequency_cm-1": 869, "symmetry": "Bg", "allowed_in": "Raman", "gruneisen_parameter": 0.68, "slope_cm-1_per_GPa": 5.2, "kinetic_energy_and_motion": "P 63%, N 37%; stretches P–N"}, {"frequency_cm-1": 869, "symmetry": "Bu", "allowed_in": "infrared", "gruneisen_parameter": 0.84, "slope_cm-1_per_GPa": 6.4, "kinetic_energy_and_motion": "N 79%, P 21%; stretches P–N"}, {"frequency_cm-1": 960, "symmetry": "Au", "allowed_in": "infrared", "gruneisen_parameter": 0.57, "slope_cm-1_per_GPa": 4.8, "kinetic_energy_and_motion": "N 81%, P 19%; stretches P–N"}, {"frequency_cm-1": 967, "symmetry": "Bg", "allowed_in": "Raman", "gruneisen_parameter": 0.53, "slope_cm-1_per_GPa": 4.5, "kinetic_energy_and_motion": "N 75%, P 25%; stretches P–N"}, {"frequency_cm-1": 972, "symmetry": "Ag", "allowed_in": "Raman", "gruneisen_parameter": 0.59, "slope_cm-1_per_GPa": 5.1, "kinetic_energy_and_motion": "N 60%, P 40%; stretches P–N"}, {"frequency_cm-1": 1124, "symmetry": "Ag", "allowed_in": "Raman", "gruneisen_parameter": 0.37, "slope_cm-1_per_GPa": 3.6, "kinetic_energy_and_motion": "N 79%, P 21%; stretches P–N"}, {"frequency_cm-1": 1125, "symmetry": "Bu", "allowed_in": "infrared", "gruneisen_parameter": 0.37, "slope_cm-1_per_GPa": 3.6, "kinetic_energy_and_motion": "N 79%, P 21%; stretches P–N"}, {"frequency_cm-1": 1167, "symmetry": "Bg", "allowed_in": "Raman", "gruneisen_parameter": 0.33, "slope_cm-1_per_GPa": 3.4, "kinetic_energy_and_motion": "N 84%, P 16%; stretches P–N"}, {"frequency_cm-1": 1178, "symmetry": "Au", "allowed_in": "infrared", "gruneisen_parameter": 0.28, "slope_cm-1_per_GPa": 2.9, "kinetic_energy_and_motion": "N 85%; stretches P–N"}, {"frequency_cm-1": 1255, "symmetry": "Bg", "allowed_in": "Raman", "gruneisen_parameter": 0.21, "slope_cm-1_per_GPa": 2.3, "kinetic_energy_and_motion": "N 92%; stretches P–N"}, {"frequency_cm-1": 1266, "symmetry": "Au", "allowed_in": "infrared", "gruneisen_parameter": 0.26, "slope_cm-1_per_GPa": 2.9, "kinetic_energy_and_motion": "N 88%; stretches P–N"}, {"frequency_cm-1": 1288, "symmetry": "Bu", "allowed_in": "infrared", "gruneisen_parameter": 0.3, "slope_cm-1_per_GPa": 3.4, "kinetic_energy_and_motion": "N 81%, P 19%; stretches P–N"}, {"frequency_cm-1": 1290, "symmetry": "Bg", "allowed_in": "Raman", "gruneisen_parameter": 0.09, "slope_cm-1_per_GPa": 1.0, "kinetic_energy_and_motion": "N 82%, P 18%; stretches P–N"}, {"frequency_cm-1": 1309, "symmetry": "Ag", "allowed_in": "Raman", "gruneisen_parameter": 0.31, "slope_cm-1_per_GPa": 3.5, "kinetic_energy_and_motion": "N 81%, P 19%; stretches P–N"}, {"frequency_cm-1": 1385, "symmetry": "Bu", "allowed_in": "infrared", "gruneisen_parameter": 0.08, "slope_cm-1_per_GPa": 1.0, "kinetic_energy_and_motion": "N 84%, P 16%; stretches P–N"}], "bulk_modulus_GPa": 114, "percent_change_of_axes_for_1_percent_of_volume": {"a": 0.41, "b": 0.35, "c": 0.21}}, "structure": {"cell": {"a": 12.333, "b": 8.525, "c": 5.146, "beta": 102.67}, "sites": [["Na", "4e", 0, 0.2069, 0.25], ["P", "8f", 0.1225, 0.4188, 0.7864], ["P", "8f", 0.1724, 0.0771, 0.8015], ["N", "4e", 0, 0.521, 0.25], ["N", "8f", 0.1303, 0.0488, 0.07], ["N", "8f", 0.1425, 0.2491, 0.6881], ["N", "8f", 0.1845, 0.4515, 0.1081]], "relaxed_in": "r²SCAN", "starting_structure": "a calculated one from the Materials Project"}, "ground_state": {"method": "r²SCAN", "program": "dft", "energy_above_hull_meV_per_atom": 0, "magnetic_order": "none"}, "notes_on_the_results": {"notes": ["A separate calculation of its harmonic spectrum, by frozen waves, found no imaginary mode at its own wavevectors."]}, "run_times": {"this_property": ["r²SCAN relaxation in a fixed cell, 9 runs (24 atoms, 147 k-points): from 12 s (2 steps) to 31 s (6 steps) on 16 vCPUs (AMD EPYC), summing to 3.2 min.", "r²SCAN DFPT Γ-point phonons with their ground state, 3 runs (24 atoms, 36 k-points): 28 to 38 s each on 16 vCPUs (Intel Xeon), summing to 99 s.", "Together these used 78 vCPU-minutes."]}}